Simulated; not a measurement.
{"title": "Diffusion of Sn through TaSi₂, by Si vacancies", "series": ["Guests in TaSi₂, on the Si site", "Sn in silicides, on a non-metal's site"], "method": "Plane-wave PAW DFT in our DFT code, in a neutral periodic cell of the ideal crystal, of fixed size, at 0 K, with no zero-point energy or spin–orbit coupling. The learned potential PET-OMat-S 1.0 proposed starting structures, and gives none of the values. r²SCAN relaxed them with quicker settings: a 2×2×2 k-mesh, a smearing of 0.2 eV, coarser grids, larger cores for a host's late metals, and plane waves that fade out around 390 eV. r²SCAN's energies are single points at those structures, on a 5×5×5 mesh (interpolated from a coarser one) with that cutoff at 390 eV and a search for lower electronic and magnetic states, and are extrapolated from a smearing of 0.1 eV to none. PBEsol, RPBE and optB86b-vdW gave single points on the coarse mesh, with spin only where r²SCAN has moments and with those structures stretched to each one's own lattice, and take r²SCAN's correction for the mesh. Tantalum has 13 valence electrons.", "search": "The potential found 26 forms and tried 79 paths between them. r²SCAN then made 18 relaxations, screened the saddles that could matter by single points, and made 17 climbing-image elastic bands, from bent starts. No saddle's vibrations were calculated. The search allows one vacancy, within 5.5 Å of the guest, and at most one host atom on a wrong site, so it leaves out clusters of vacancies. This is diffusion through the perfect lattice, while in a real film grain boundaries are often much faster.", "definitions": "The migration barrier is the highest saddle of the lowest path found on which the guest can travel without end, over the defect's lowest form. The pair has to travel as a whole, so the vacancy must also get round the guest, or leave it and come back. A binding energy is positive where the two attract. The activation energies are the highest saddle over the lone guest on its site, with and without the cost of making the vacancy, and hold at low temperature while few guests are paired. But where a vacancy costs less than the binding energy, most guests on these sites are paired in equilibrium, so the one with equilibrium vacancies counts from the pair, and equals the migration barrier. Clusters aren't allowed for. A guest that prefers another sort of site has to pay that difference too. A removed host atom goes to a reservoir at either of two limits. Each is where the host meets that pure element (body-centred cubic Ta; diamond-cubic Si) or, if that comes first, where the other element's vacancies cost nothing. Each method has its own limits, which are named as in r²SCAN. These are outer bounds, which ignore antisites, the host's other compounds and any that the guest would form. A relaxation volume is by how much the defect would swell the crystal at a fixed shape (which the bulk modulus also assumes), and directions are on the conventional cell's three axes.", "known_errors": "Against measurements, the main method's activation energies with equilibrium vacancies, taken at a pure element's chemical potential or midway between the two and not at these records' narrower limits, were 51% off on average (2.25 eV, and at worst 101% too high, for Mo in MoSi₂) for 10 cases in TiC, ZrC, NbC, NiAl, MoSi₂, TiSi₂, CoSi₂ and TiN, and 9 were too high. That misses our mark for the values. The other functionals erred alike. The cell's size and the search's limits explain a part. The rest, which wasn't tested, is probably that real samples are off stoichiometry, and diffuse by clusters of defects or along boundaries. So diffusion in a real film may be many decades faster. The barrier wasn't checked apart from the other terms. In tests, a final mesh 1.6 times as dense moved 9 barriers by 0.01 eV on average (0.4% of their size, and 0.03 eV at most), and 21 vacancies' formation energies by 0.03 eV on average (1.4% of their size, and 0.13 eV at most). Cells of twice the size moved 14 barriers by 0.09 eV on average (3.0% of their size, and 0.39 eV at most), and 12 vacancies' formation energies by 0.07 eV on average (2.3% of their size, and 0.29 eV at most). VASP in our DFT code's place moved 7 barriers by 0.01 eV on average (0.3% of their size, and 0.02 eV at most), and 4 vacancies' formation energies by 0.01 eV on average (0.3% of their size, and 0.02 eV at most). The search can miss a lower path or form. Of 53 routes that a test searched again, twice as hard and with other potentials, 4 ended with a saddle or a resting form over 0.1 eV lower, and 2 with one that much higher, by up to 23% of the barrier. Binding energies are less sure in proportion. The denser mesh moved 7 of them by 0.03 eV on average (9% of their size, and 0.06 eV at most), and the larger cells moved 10 by 0.04 eV (10%, and 0.14 eV at most).", "host": {"name": "TaSi₂", "structure": "CrSi₂ type", "space_group": "P6_222 (180)", "r²SCAN lattice constants, Å": [4.777, 4.777, 6.556], "r²SCAN bulk modulus, GPa": 196, "supercell": "162 sites, at least 13.11 Å from their images", "formation energy, eV per atom": {"r²SCAN": -0.46, "PBEsol": -0.58, "RPBE": -0.44, "optB86b-vdW": -0.45}, "r²SCAN mean Bader charges, e": {"Ta": 0.94, "Si": -0.47}, "r²SCAN chemical potentials, in eV from the pure elements'": {"Ta-rich": {"Ta": 0.0, "Si": -0.69}, "Si-rich": {"Ta": -1.38, "Si": 0.0}}}, "values": {"migration barrier, eV": {"r²SCAN": 1.06, "PBEsol": 1.02, "RPBE": 0.97, "optB86b-vdW": 0.93}, "vacancy's formation energy, eV": {"against pure Si": {"r²SCAN": 1.99, "PBEsol": 2.31, "RPBE": 1.81, "optB86b-vdW": 1.97}, "Ta-rich": {"r²SCAN": 1.3, "PBEsol": 1.44, "RPBE": 1.15, "optB86b-vdW": 1.29}, "Si-rich": {"r²SCAN": 1.99, "PBEsol": 2.31, "RPBE": 1.81, "optB86b-vdW": 1.97}}, "activation energy with equilibrium vacancies, eV": {"Ta-rich": {"r²SCAN": 1.92, "PBEsol": 2.03, "RPBE": 1.68, "optB86b-vdW": 1.8}, "Si-rich": {"r²SCAN": 2.61, "PBEsol": 2.9, "RPBE": 2.35, "optB86b-vdW": 2.48}}, "binding energy of the lowest pair, eV": {"r²SCAN": 0.44, "PBEsol": 0.44, "RPBE": 0.43, "optB86b-vdW": 0.42}, "activation energy at a fixed concentration of vacancies, eV": {"r²SCAN": 0.62, "PBEsol": 0.59, "RPBE": 0.54, "optB86b-vdW": 0.51}, "r²SCAN binding energy of a pair 5.45 Å apart, partly with the quicker settings, eV": -0.01, "the path's highest hop that moves the guest": {"in which": "the guest moves 2.07 Å", "its top over the lowest pair, eV": {"r²SCAN": 0.75, "PBEsol": 0.68, "RPBE": 0.6, "optB86b-vdW": 0.63}}, "directions": "That barrier is for travel along [1 -1 0] or any equivalent. A vacancy that goes further than 5.5 Å from the guest wasn't tried, and might open more directions at that barrier.", "migration barrier in all three dimensions (an upper bound), eV": {"r²SCAN": 1.14, "PBEsol": 1.15, "RPBE": 1.12, "optB86b-vdW": 1.12}, "agreement": "r²SCAN, PBEsol, RPBE and optB86b-vdW put the migration barrier from 0.93 to 1.06 eV, a spread of 12% of r²SCAN's value."}, "rates": {"about": "Each is log₁₀ of a rate in s⁻¹, as ν exp(−E/kT) with that functional's energy. ν is 5.6 THz, the frequency in a sine-shaped well of the limiting hop's r²SCAN height, length and mass. That leaves out the entropy and the number of equivalent hops, which can add two or more decades, and an error of 0.1 eV is 0.75 decades at 400 °C.", "one pair's passages over the highest saddle": {"100 °C": {"r²SCAN": -1.5, "PBEsol": -1.1, "RPBE": -0.3, "optB86b-vdW": 0.1}, "400 °C": {"r²SCAN": 4.8, "PBEsol": 5.1, "RPBE": 5.5, "optB86b-vdW": 5.8}, "800 °C": {"r²SCAN": 7.8, "PBEsol": 7.9, "RPBE": 8.2, "optB86b-vdW": 8.4}}}, "the lowest form, in r²SCAN": {"form": "The guest is on a site of Si, 0.24 Å from its centre. Empty site: Si (2.3 Å from the guest).", "guest's nearest atoms' distances, Å": {"Ta": [2.66, 2.74, 2.8, 2.89, 2.92], "Si": [2.68, 2.76, 2.79, 2.96, 3.01, 3.08, 3.25]}, "guest's Bader charge, e": -0.12, "guest's Bader volume, Å³": 18.7, "guest's moment, μB": 0.0, "relaxation volume, Å³": 7.5, "atoms around the guest (x y z from it, Å)": "Ta 1.44 -0.82 2.08; Si -2.27 -1.43 -0.18; Ta -2.37 1.35 -0.28; Si 0.17 2.75 -0.22; Si 0.08 -1.42 -2.40; Ta 0.13 1.35 -2.46; Ta 0.12 -2.88 -0.21; Ta 2.58 1.35 -0.20; Si 2.60 -1.41 -0.19; Si -1.05 -2.00 1.98; Si 1.24 2.00 1.98; Si -2.19 -0.10 -2.40; Si 2.56 -0.09 -2.38"}, "the highest saddle, in r²SCAN": {"on a hop in which": "an atom of Si moves 2.28 Å", "that atom's nearest atoms' distances, Å": {"Si": [2.45, 2.46, 2.88, 2.89], "Ta": [2.45, 2.46, 3.16]}, "guest's nearest atoms' distances, Å": {"Si": [2.62, 2.74, 2.8, 2.91, 3.16, 3.2, 3.24, 3.32], "Ta": [2.67, 2.72, 2.78, 2.82, 2.93]}, "guest's Bader charge, e": -0.16, "guest's Bader volume, Å³": 18.1, "guest's moment, μB": 0.0, "relaxation volume, Å³": 10.4, "atoms around the guest (x y z from it, Å)": "Si -1.23 0.57 2.23; Ta 0.03 1.21 -2.38; Ta 1.26 -0.87 2.25; Si -0.04 -1.54 -2.26; Ta -2.50 1.22 -0.02; Si -2.36 -1.52 -0.03; Ta 2.52 1.27 -0.02; Si 2.50 -1.48 0.00; Ta 0.02 -2.93 -0.03; Si 1.20 2.01 2.12; Si -2.31 -0.17 -2.21; Si -1.16 -2.12 2.16; Si 2.47 -0.17 -2.21; Si 0.29 3.26 -1.07"}, "path": {"about": "Energies here are r²SCAN's with the quicker settings, over form A, which is the lowest with the final ones. These hops can be repeated without end, and each round advances the guest by 4.14 Å along [1 -1 0] on average.", "forms": {"A": {"energy, eV": 0.0, "form": "The guest is on a site of Si, 0.24 Å from its centre. Empty site: Si (2.3 Å from the guest)."}, "B": {"energy, eV": 0.44, "form": "The guest is on a site of Si, 0.05 Å from its centre. Empty site: Si (3.1 Å from the guest)."}, "C": {"energy, eV": 0.46, "form": "The guest is on a site of Si, 0.03 Å from its centre. Empty site: Si (4.3 Å from the guest)."}, "D": {"energy, eV": 0.41, "form": "The guest is on a site of Si, 0.06 Å from its centre. Empty site: Si (4.6 Å from the guest)."}, "E": {"energy, eV": 0.11, "form": "The guest is on a site of Si, 0.25 Å from its centre. Empty site: Si (2.6 Å from the guest)."}}, "hops": [{"from": "A", "to": "B", "in which": "an atom of Si moves 2.55 Å", "top, eV": 0.96}, {"from": "B", "to": "C", "in which": "an atom of Si moves 2.52 Å", "top, eV": 0.91}, {"from": "C", "to": "D", "in which": "an atom of Si moves 2.57 Å", "top, eV": 0.99}, {"from": "D", "to": "E", "in which": "an atom of Si moves 2.28 Å", "top, eV": 1.05}, {"from": "E", "to": "E", "in which": "the guest moves 2.34 Å", "top, eV": 0.72}, {"from": "E", "to": "D", "in which": "an atom of Si moves 2.28 Å", "top, eV": 1.05}, {"from": "D", "to": "C", "in which": "an atom of Si moves 2.57 Å", "top, eV": 0.99}, {"from": "C", "to": "B", "in which": "an atom of Si moves 2.52 Å", "top, eV": 0.91}, {"from": "B", "to": "A", "in which": "an atom of Si moves 2.55 Å", "top, eV": 0.96}, {"from": "A", "to": "A", "in which": "the guest moves 2.07 Å", "top, eV": 0.74}]}, "run_times": ["r²SCAN relaxation of the perfect supercell, in our DFT code (162 atoms): 145 s on 16 vCPUs (AMD EPYC).", "r²SCAN single points at the full cutoff, on the fine mesh with a search for lower electronic states, and on the coarse mesh, in our DFT code, 13 runs (161 to 162 atoms): 376 to 2,839 s each on 32 vCPUs (AMD EPYC, Intel Xeon).", "single points in PBEsol, RPBE, optB86b-vdW, in our DFT code, 4 runs (161 to 162 atoms): 177 to 8,280 s each on 8 vCPUs (AMD EPYC, Intel Xeon).", "relaxations of a reference crystal or molecule in each functional, in our DFT code, 8 runs (1 to 9 atoms): 5 to 49 s each on 8 vCPUs (AMD EPYC).", "a search for forms and paths with the learned potential PET-OMat-S 1.0, which only proposes structures (161 atoms): 451 s on 8 vCPUs (Intel Xeon).", "a stretch of the search for the lowest path, which is many r²SCAN relaxations and elastic bands, in our DFT code, 3 runs (161 atoms): 1,520 to 2,833 s each on 16 vCPUs (AMD EPYC).", "a search for single sites' forms with the learned potential PET-OMat-S 1.0, which only proposes structures, 2 runs (161 to 162 atoms): 81 to 224 s each on 4 vCPUs (AMD EPYC, Intel Xeon).", "r²SCAN relaxations of one site, in our DFT code, 2 runs (161 to 162 atoms): 101 to 358 s each on 8 vCPUs (AMD EPYC, Intel Xeon)."]}